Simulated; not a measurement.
{"formula": "Gd2CuO4", "space_group": "I4/mmm", "property": "the electronic and static permittivities, Born charges and optical vibrations at Γ", "method": {"name": "the dielectric response, starting from the crystal as relaxed in r²SCAN+D4", "program": "our DFT code", "run_in": "r²SCAN+D4, with PBEsol+U's ε∞", "as_run": ["Our DFT code calculated the vibrations at Γ and the Born charges in r²SCAN+D4, from the forces and the Berry phases with atoms moved, for the relaxed crystal, in its magnetic order and averaged over that order's domains. Perturbation theory here doesn't take that functional with spin, so the electronic permittivity is PBEsol+U's, on the same structure. HSE06 gave no electronic permittivity. The electrons did not reach self-consistency. So PBEsol stood in, with a U of 7 eV on Cu. In our tests PBEsol+U's value was 8 to 34% above HSE06's in seven magnets, so it doesn't compare well with another crystal's in HSE06."], "by_quantity": ["birefringence: PBEsol+U, on the structure from r²SCAN+D4, of the electrons alone, at long wavelengths; in size", "electronic permittivity: PBEsol+U, on the structure from r²SCAN+D4", "refractive index: PBEsol+U, on the structure from r²SCAN+D4, of the electrons alone, at long wavelengths"], "in_general": "Perturbation theory gives the electronic permittivity and, except in most magnets, the Born charges. Where it can't take the ground state's functional, another stands in. Harmonic vibrations give the ions' part. Against measurements, r²SCAN's electronic permittivity was typically 5% off (HSE06's 2%), at worst 31% high or 66% low, and the top frequency 3%. Across 120 crystals, r²SCAN's static permittivity was typically 4% off below 20, and 21% above. Our DFT code gives the electrons' response and force constants. A repeat uses VASP. Our own scripts take slopes where runs give only forces or Berry phases, impose symmetry and sum rules, find the modes, and apply Gonze and Lee's formulas."}, "values": {"electronic_permittivity": "6.91 (in PBEsol+U, on the structure from r²SCAN+D4)", "static_permittivity": 19.8, "refractive_index": "2.628 (in PBEsol+U, on the structure from r²SCAN+D4)", "birefringence": "0.645 (in PBEsol+U, on the structure from r²SCAN+D4)", "lowest_optical_vibration_at_Γ_in_cm⁻¹": "115 (in r²SCAN+D4)", "highest_vibration_at_Γ_without_the_longitudinal_shift_in_cm⁻¹": "564 (in r²SCAN+D4)", "highest_vibration_at_Γ_with_the_longitudinal_shift_in_cm⁻¹": 621}, "structure": {"cell": {"a": 3.872, "c": 11.818}, "sites": [["Gd", "4e", 0, 0, 0.3501], ["Cu", "2a", 0, 0, 0], ["O", "4c", 0, 0.5, 0], ["O", "4d", 0, 0.5, 0.25]], "relaxed_in": "r²SCAN+D4", "starting_structure": "a calculated one from the Materials Project"}, "notes_on_the_results": {"notes": ["Our DFT code calculated the vibrations at Γ and the Born charges in r²SCAN+D4, from the forces and the Berry phases with atoms moved, for the relaxed crystal, in its magnetic order and averaged over that order's domains. Perturbation theory here doesn't take that functional with spin, so the electronic permittivity is PBEsol+U's, on the same structure. HSE06 gave no electronic permittivity. The electrons did not reach self-consistency. So PBEsol stood in, with a U of 7 eV on Cu. In our tests PBEsol+U's value was 8 to 34% above HSE06's in seven magnets, so it doesn't compare well with another crystal's in HSE06.", "Electronic permittivity ε∞, with the ions held: 7.98 in the plane of a and b and 4.75 along c, with a mean of 6.91. Well below the gap and above the vibrations, the mean gives a refractive index of 2.628, and the birefringence is 0.645, with the lower index for a field along c.", "Born charges in e, as means over directions: Gd +3.98, Cu +1.94 (principal values +0.56, +2.64 and +2.64), O1 −2.33 (principal values −3.07, −2.09 and −1.83), O2 −2.62 (principal values −2.79, −2.79 and −2.28).", "Static permittivity, with the ions free and the cell held: 22.4 in the plane of a and b and 14.6 along c, with a mean of 19.8. Of the 12.9 that the ions add to the mean, 4.45 comes from the vibration at 293 cm⁻¹ (kinetic energy 81% O and 18% Cu), 3.33 from that at 115 cm⁻¹ (50% Cu, 29% O and 20% Gd) and 2.67 from that at 264 cm⁻¹ (85% O). The polar vibrations' mean frequency, weighted by what each adds and taken over inverse squares, is 184 cm⁻¹.", "Optical vibrations at Γ, without the longitudinal shift, in cm⁻¹: 115* (×2), 120 (×2), 134*, 220, 264*, 271, 293* (×2), 351, 355* (×2), 520 (×2), 520*, 564* (×2). Those marked * are infrared-active. The lowest one's kinetic energy is 50% Cu, 29% O and 20% Gd, and the highest one's 87% O and 13% Cu. With the field that a long polar wave brings, the highest frequency in any direction is 621 cm⁻¹.", "For comparison, the crystal was relaxed again and calculated wholly in PBEsol, with a U of 7 eV on Cu, without dispersion forces. Its volume there is 0.8% smaller. That gives a mean electronic permittivity of 6.94 and a static one of 21.8, with the lowest vibration at 110 cm⁻¹."]}, "run_times": {"this_calculation": ["Our DFT code, r²SCAN+D4 finite-difference Γ-point phonons with their ground state (14 atoms, 128 k-points, spin-polarised): 14 min on 16 vCPUs (Intel Xeon).", "Our DFT code, r²SCAN+D4 single point with Berry-phase polarisation, 10 runs (14 atoms, 7×7×7 k-mesh, spin-polarised): 83 s to 3.6 min each on 16 vCPUs, summing to 23 min.", "Our DFT code, HSE06 single point, with its SCF unconverged, 2 runs (14 atoms, 48 k-points, spin-polarised): 67 s to 1.9 min each on 16 vCPUs (AMD EPYC).", "Our DFT code, PBEsol+U single point, 9 runs (14 atoms, spin-polarised): from 10 s (75 k-points) to 45 s (256 k-points) on 4 vCPUs (Intel Xeon), summing to 3.0 min.", "Our DFT code, PBEsol+U search for the lowest filling of the orbitals, 3 runs (14 atoms, 3×3×3 k-mesh, spin-polarised, light settings): 4 to 15 s each on 4 vCPUs (Intel Xeon), summing to 27 s.", "Our DFT code, PBEsol+U single point with band energies, 2 runs (14 atoms, 200 k-points, bands at 134 k-points, spin-polarised): 16 to 20 s each on 16 vCPUs (AMD EPYC).", "Our DFT code, PBEsol+U single point with band energies, 4 runs (14 atoms, 200 k-points, spin-polarised): from 42 s (bands at 8 k-points) to 64 s (bands at 20 k-points) on 4 vCPUs (Intel Xeon), summing to 3.4 min.", "Our DFT code, PBEsol+U DFPT permittivity and Born charges with their ground state (14 atoms, 200 k-points, 800-point k-mesh for the field's response in a reduced basis, spin-polarised): 6.8 min on 16 vCPUs (AMD EPYC).", "Our DFT code, PBEsol+U relaxation (14 atoms, 120 k-points, spin-polarised, 6 steps): 24 s on 16 vCPUs (AMD EPYC).", "Our DFT code, PBEsol+U DFPT Γ-point phonons, permittivity and Born charges with their ground state (14 atoms, 200 k-points, 800-point k-mesh for the field's response in a reduced basis, spin-polarised): 20 min on 16 vCPUs (AMD EPYC).", "Together these used 18 vCPU-hours."]}}